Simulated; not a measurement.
{"formula": "Na2CuSe2", "space_group": "Cmc2_1", "property": "band gap", "method": {"name": "HSE06, without phonons or spin–orbit coupling", "program": "dft", "known_error": "In our tests HSE06 closed several narrow gaps, of up to 0.3 eV, and an optical one of 0.75 eV. A zero can also be false where the real crystal has a lower symmetry."}, "notes": ["The calculation keeps the crystal's symmetry, so it could miss a gap that needs orbitals or charges to order, or atoms to pair."], "values": {"band_gap_eV": 0.0}, "structure": {"cell": {"a": 4.079, "b": 15.407, "c": 7.074}, "sites": [["Na", "4a", 0, 0.0375, 0], ["Na", "4a", 0, 0.2042, 0.3119], ["Cu", "4a", 0, 0.4121, 0.138], ["Se", "4a", 0, 0.1638, 0.7098], ["Se", "4a", 0, 0.4424, 0.7953]], "relaxed_in": "r²SCAN", "starting_structure": "a calculated one from the Alexandria database"}, "ground_state": {"method": "r²SCAN", "program": "dft", "energy_above_hull_meV_per_atom": 56, "band_gap_eV": 0.0, "magnetic_order": "none"}, "run_times": {"this_property": ["HSE06 single point with band energies (10 atoms, 80 k-points, bands at 5 k-points): 59 s on 16 vCPUs (Intel Xeon).", "HSE06 single point (10 atoms, 80 k-points): 42 s on 16 vCPUs (Intel Xeon).", "Together these used 27 vCPU-minutes."]}}